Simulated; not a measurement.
{"formula": "Tl2PdF6", "space_group": "P-3m1", "property": "spin–orbit splittings at the band edges", "method": {"name": "r²SCAN with spin–orbit coupling", "program": "dft", "known_error": "In our tests on 11 semiconductors with no atom heavier than tellurium, r²SCAN's split-off energies were typically 5% under the measured ones (in Carrier and Wei, arXiv:cond-mat/0403409), while its gaps are usually too narrow, and its spin splittings have had only one test against measurement (Sakano et al., arXiv:1205.3005)."}, "notes": ["The bands, and so the gap, were made self-consistent with spin–orbit coupling, with no atom moved.", "The crystal has an inversion, which with time reversal keeps every level twofold, so no band's spins are split.", "Coordinates of k are in the reciprocal axes of the conventional cell.", "The remaining notes are on the crystal's structure and ground state.", "In our tests on compounds of Rh, Ir, Pd, Pt or Au with oxygen or a halogen, the gap in r²SCAN was typically 30 to 50% narrower than HSE06's, which may itself be too wide."], "structure": {"cell": {"a": 5.898, "c": 4.752}, "sites": [["Tl", "2d", "1/3", "2/3", 0.3003], ["Pd", "1a", 0, 0, 0], ["F", "6i", 0.1576, 0.8424, 0.7776]], "relaxed_in": "r²SCAN", "starting_structure": "a calculated one from the Open Quantum Materials Database"}, "values": {"r²SCAN_gap_without_the_coupling_eV": 2.06, "r²SCAN_gap_with_the_coupling_eV": 2.04, "valence_top_at": "near k = (0.46, 0, 0.27)", "conduction_bottom_at": "L", "valence_spin_splitting_meV": 0, "valence_spin_splitting_coefficient_α_eV_Å": 0, "conduction_spin_splitting_meV": 0, "conduction_spin_splitting_coefficient_α_eV_Å": 0}, "ground_state": {"method": "r²SCAN", "program": "dft", "energy_above_hull_meV_per_atom": 15, "magnetic_order": "none"}, "notes_on_the_results": {"notes": ["Without the coupling, neither edge is a threefold level that lies clear of the other bands, so no split-off energy is given."]}, "run_times": {"this_property": ["r²SCAN+SOC single point with band energies (9 atoms, 80 k-points, with a search for the band edges over many further k-points): 8 s on 16 vCPUs (Intel Xeon)."]}}